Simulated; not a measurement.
{"material": "ZnO with Se on 2.08% of the anion sites, stress-free", "series": ["ZnO with n Se on anion sites, in a cell of 48 formula units, stress-free: the number n changes"], "method": "Plane-wave PAW DFT in our DFT code, with static nuclei, in a neutral periodic cell of 48 formula units, Zn48O47Se. Structures were searched with the learned potential PET-MAD, which also proposed the steps, and relaxed on r²SCAN+rVV10's forces at the k-point (¼, ¼, ¼). Values in r²SCAN, PBEsol and LDA are each relaxed again in that functional, on its own lattice, and HSE06's are single points on the r²SCAN+rVV10 structures. Energies, gaps and charges are taken on four k-points that include Γ, after a search for lower electronic states, which also tries spin in the main method, and in the others if the gap is narrow. A gap is between the last filled and the first empty level there, a defect's included. The smooth cutoff is centred at 570 eV, or 510 eV in HSE06. The cell's size and c/a are free, and it keeps its hexagonal shape. Coordinations are Hoppe's effective ones, with their weighted bond lengths. The dopants' and vacancies' sites aren't searched again in the reversed state, so it can differ in energy. Uniform reversal is a climbing elastic band on which the columns of atoms along c are held in step. The atoms are otherwise free. A barrier is its top over the starting state. That top wasn't tested for a second unstable direction, so a lower way may lie beside it. The polarisation is half the charge that a reversal moves along c, by Berry phases. Those phases, and the images' and the reversed state's energies, are at (¼, ¼, ¼). The steepest slope is the field along c at which the band's own path would run downhill throughout. Nothing is relaxed in a field, so it only estimates the intrinsic coercive field. Real films switch by nuclei and moving walls, at lower fields. The free path holds no atoms, and its barrier depends on the cell's size. It was searched with PET-MAD, on which its way between the saddles rests. The other methods have only the saddle that is highest in the main one.", "known_errors": ["The checks against measurements give mean differences, for r²SCAN+rVV10 unless another method is named. Our marks were set beforehand. A value's is in brackets, and changes between compositions or stresses have to be within 50% of their size, with 80% going the right way.", "The polarisation, against the remanent one of AlScN, AlBN, AlYN, AlGdN, GaScN and ZnMgO films: 7% off on 15 values (mark 10%); the changes are 37% off; 6 of 6 go the right way. This met our marks.", "The steepest slope of a uniform reversal's energy against its polarisation, in stress-free cells, against alloy films' coercive fields: 4.0 times as large on 9 values (mark 50%). This missed our marks. In clamped AlScN it's 6 times. Films switch by nuclei and moving walls.", "That slope's relative changes, against those of coercive fields: the changes are 39% off; 12 of 14 go the right way. This met our marks.", "Barriers have no measured values. Other dopants weren't checked, nor the effects of vacancies.", "VASP's r²SCAN+rVV10 differs by 1% on 6 barriers (of 228 meV per formula unit on average).", "In undoped crystals, on 24 barriers (of 409 meV per formula unit on average), the differences from the RPA are 3% for r²SCAN+rVV10, 4% for r²SCAN, 8% for PBEsol, 4% for LDA and 2% for HSE06.", "The free path is searched twice, the second time harder, and the lower sound one is kept. ", "Our DFT code warns that the Berry phases' mesh is coarse, but 2×2×4 k-points changed 7 polarisations by 0.2% at most.", "Another quasi-random arrangement of the dopants changed 12 uniform barriers by 4% on average, and 19 meV per formula unit at most."], "starting_state": {"r²SCAN+rVV10": {"a_A": 3.239, "c_A": 5.221, "c_over_a": 1.612, "mean_u": 0.3795, "least_and_most_buckling_of_a_column_A": [0.43, 0.65], "volume_per_cation_site_A3": 23.73, "by_element": {"Zn": {"coordination": 3.9, "bond_A": 1.971, "bader_charge_e": 1.28}, "O": {"coordination": 4.0, "bond_A": 1.97, "bader_charge_e": -1.29}, "Se": {"coordination": 4.0, "bond_A": 2.336, "bader_charge_e": -0.88}}}, "gap_eV": {"r²SCAN+rVV10": 1.08, "HSE06": 2.21}}, "uniform_reversal": {"by the layered hexagonal structure": {"motion": "Each buckled layer flattens, and buckles the other way.", "barrier_meV_per_formula_unit": {"r²SCAN+rVV10": 119.5, "r²SCAN": 129.5, "PBEsol": 130.4, "LDA": 134.3, "HSE06": 141.4}, "polarisation_uC_per_cm2": {"r²SCAN+rVV10": 84.6, "r²SCAN": 84.1, "PBEsol": 84.9, "LDA": 87.4}, "steepest_slope_as_a_field_there_and_back_MV_per_cm": {"r²SCAN+rVV10": [18.6, 18.8], "r²SCAN": [19.8, 19.9], "PBEsol": [19.6, 19.7], "LDA": [20.6, 20.9]}, "reversed_state's_energy_meV_per_formula_unit": {"r²SCAN+rVV10": 0.0, "r²SCAN": 0.0, "PBEsol": 0.0, "LDA": 0.0}, "r²SCAN+rVV10": {"anions'_mean_travel_against_the_cations_A": 1.259, "effective_charge_of_an_anion_over_that_travel_e": -1.99, "images": {"charge_switched_uC_per_cm2": [0.0, 6.4, 14.5, 24.6, 38.3, 57.6, 84.4, 110.6, 130.3, 144.7, 154.8, 162.7, 169.3], "energy_meV_per_formula_unit": [0.0, 7.6, 27.6, 55.2, 85.2, 110.1, 120.0, 111.1, 86.4, 55.4, 27.6, 7.7, 0.0], "largest_force_left_eV_per_A": 0.03}}, "top": {"r²SCAN+rVV10": {"a_A": 3.424, "c_A": 4.496, "c_over_a": 1.313, "mean_u": 0.4997, "least_and_most_buckling_of_a_column_A": [0.0, 0.0], "volume_per_cation_site_A3": 22.82, "by_element": {"Zn": {"coordination": 4.2, "bond_A": 2.02, "bader_charge_e": 1.3}, "O": {"coordination": 4.3, "bond_A": 2.019, "bader_charge_e": -1.31}, "Se": {"coordination": 4.9, "bond_A": 2.357, "bader_charge_e": -0.86}}}, "gap_eV": {"r²SCAN+rVV10": 1.1, "HSE06": 2.17}}}}, "lowest_free_path_found": {"search": "PET-MAD relaxed 10 paths, towards 1 reversed state. The one that was kept, by its r²SCAN+rVV10 top, began as the route by the layered hexagonal structure, taken by single columns. It has 20 high summits in PET-MAD, of which r²SCAN+rVV10 refined 1.", "barrier_meV_per_formula_unit": {"r²SCAN+rVV10": 63.3, "r²SCAN": 57.7, "PBEsol": 55.7, "LDA": 63.2, "HSE06": 50.7}, "r²SCAN+rVV10": {"barrier_eV_per_cell": 3.04, "barrier_over_the_lowest_uniform_one": 0.53, "columns_at_the_top": {"under a fifth of the way": 10, "on their way": 1, "over four fifths of the way": 13}}, "top": {"r²SCAN+rVV10": {"a_A": 3.261, "c_A": 5.268, "c_over_a": 1.615, "mean_u": 0.5161, "least_and_most_buckling_of_a_column_A": [-0.67, 0.65], "volume_per_cation_site_A3": 24.26, "by_element": {"Zn": {"coordination": 3.9, "bond_A": 1.968, "bader_charge_e": 1.28}, "O": {"coordination": 3.9, "bond_A": 1.966, "bader_charge_e": -1.29}, "Se": {"coordination": 4.0, "bond_A": 2.335, "bader_charge_e": -0.87}}}, "gap_eV": {"r²SCAN+rVV10": 1.15, "HSE06": 2.34}}}, "changes": {"from": "ZnO, stress-free", "the barrier to uniform reversal by the layered hexagonal structure, in meV per formula unit": {"r²SCAN+rVV10": 11.9, "r²SCAN": 10.7, "PBEsol": 8.7, "LDA": 9.9, "HSE06": 10.2, "methods_agree_on_the_sign": "yes"}, "the barrier on the lowest free path found, in meV per formula unit": {"r²SCAN+rVV10": -3.6, "r²SCAN": -4.2, "PBEsol": -4.1, "LDA": -4.0, "HSE06": -5.0, "methods_agree_on_the_sign": "yes"}, "the polarisation that reverses by the layered hexagonal structure, in μC/cm²": {"r²SCAN+rVV10": -0.8, "r²SCAN": -0.8, "PBEsol": -0.7, "LDA": -0.9, "methods_agree_on_the_sign": "yes"}}, "r²SCAN+rVV10_structure_at_the_top_by_the_layered_hexagonal_structure": {"cell_A": [[10.271, 0.0, 0.0], [0.0, 11.86, 0.0], [0.0, 0.0, 8.993]], "fractional_positions": {"Zn": "0.0000 0.0003 0.9702; 0.1679 0.2469 0.9655; 0.0000 0.1678 0.2199; 0.1930 0.4013 0.2199; 0.0000 0.0003 0.4697; 0.1679 0.2469 0.4743; 0.0000 0.1647 0.7200; 0.1718 0.4128 0.7198; 0.0001 0.5006 0.9483; 0.1684 0.7529 0.9656; 0.9999 0.6976 0.2199; 0.1688 0.9233 0.2200; 0.0000 0.5005 0.4914; 0.1685 0.7528 0.4742; 0.0000 0.6738 0.7198; 0.1678 0.9196 0.7199; 0.3356 0.9993 0.9686; 0.5000 0.2509 0.9685; 0.3385 0.1626 0.2199; 0.5000 0.4157 0.2200; 0.3356 0.9993 0.4713; 0.5000 0.2509 0.4714; 0.3358 0.1651 0.7199; 0.5000 0.4170 0.7200; 0.3340 0.5007 0.9656; 0.5000 0.7481 0.9718; 0.3315 0.6665 0.2199; 0.5000 0.9125 0.2200; 0.3340 0.5007 0.4742; 0.5000 0.7480 0.4681; 0.3343 0.6677 0.7200; 0.5000 0.9142 0.7200; 0.6644 0.9994 0.9686; 0.8321 0.2469 0.9656; 0.6615 0.1627 0.2200; 0.8070 0.4014 0.2202; 0.6644 0.9993 0.4713; 0.8321 0.2468 0.4744; 0.6642 0.1651 0.7200; 0.8282 0.4128 0.7199; 0.6661 0.5007 0.9657; 0.8315 0.7529 0.9657; 0.6685 0.6665 0.2199; 0.8311 0.9234 0.2199; 0.6660 0.5007 0.4743; 0.8315 0.7529 0.4742; 0.6657 0.6677 0.7200; 0.8322 0.9196 0.7199", "O": "0.0000 0.0008 0.2198; 0.1720 0.2421 0.2197; 0.0000 0.1667 0.4662; 0.1717 0.4128 0.4846; 0.0000 0.9994 0.7198; 0.1671 0.2437 0.7198; 0.0000 0.1667 0.9734; 0.1718 0.4127 0.9548; 0.1711 0.7585 0.2198; 0.0000 0.6737 0.4849; 0.1674 0.9195 0.4702; 0.0000 0.5006 0.7198; 0.1721 0.7538 0.7197; 0.0000 0.6737 0.9545; 0.1674 0.9195 0.9693; 0.3374 0.9987 0.2198; 0.5000 0.2505 0.2198; 0.3355 0.1653 0.4703; 0.5000 0.4167 0.4704; 0.3357 0.9994 0.7198; 0.5000 0.2509 0.7198; 0.3355 0.1653 0.9693; 0.5000 0.4166 0.9692; 0.3387 0.5003 0.2198; 0.5000 0.7476 0.2198; 0.3325 0.6667 0.4662; 0.5000 0.9142 0.4705; 0.3366 0.5030 0.7197; 0.5000 0.7489 0.7198; 0.3325 0.6667 0.9734; 0.5000 0.9142 0.9691; 0.6627 0.9988 0.2198; 0.8281 0.2421 0.2198; 0.6644 0.1653 0.4704; 0.8282 0.4127 0.4847; 0.6644 0.9995 0.7198; 0.8330 0.2437 0.7199; 0.6645 0.1654 0.9693; 0.8283 0.4128 0.9551; 0.6613 0.5003 0.2198; 0.8288 0.7586 0.2198; 0.6675 0.6667 0.4662; 0.8325 0.9195 0.4702; 0.6635 0.5030 0.7199; 0.8279 0.7538 0.7198; 0.6674 0.6667 0.9734; 0.8325 0.9195 0.9693", "Se": "0.0001 0.5020 0.2198"}}, "run_times": ["one route's r²SCAN+rVV10 relaxations and elastic bands in our DFT code, with starts and steps from PET-MAD (96 atoms): 679 s on 8 vCPUs (AMD EPYC 9755).", "a search for paths with PET-MAD, and its r²SCAN+rVV10 saddles in our DFT code, 2 runs (96 atoms): 3,683 to 3,798 s each on 16 vCPUs (AMD EPYC 9755, Intel Xeon 6975P-C).", "r²SCAN+rVV10 single points in our DFT code, with a search for lower electronic states and Bader charges (96 atoms): 821 s on 8 vCPUs (AMD EPYC 9755).", "the phases, bands and saddle relaxed again in r²SCAN, in our DFT code, with steps from PET-MAD (96 atoms): 592 s on 8 vCPUs (AMD EPYC 9755).", "r²SCAN single points in our DFT code, with a search for lower electronic states (96 atoms): 230 s on 8 vCPUs (AMD EPYC 9755).", "the phases, bands and saddle relaxed again in PBEsol, in our DFT code, with steps from PET-MAD (96 atoms): 398 s on 8 vCPUs (AMD EPYC 9755).", "PBEsol single points in our DFT code, with a search for lower electronic states (96 atoms): 1,071 s on 8 vCPUs (AMD EPYC 9755).", "the phases, bands and saddle relaxed again in LDA, in our DFT code, with steps from PET-MAD (96 atoms): 429 s on 8 vCPUs (AMD EPYC 9755).", "LDA single points in our DFT code, with a search for lower electronic states (96 atoms): 309 s on 8 vCPUs (AMD EPYC 9755).", "HSE06 single points in our DFT code, with a search for lower electronic states (96 atoms): 101 s on one H100.", "r²SCAN+rVV10 single points in our DFT code, with a search for lower electronic states and Berry phases (96 atoms): 201 s on 8 vCPUs (AMD EPYC 9755).", "r²SCAN single points in our DFT code, with a search for lower electronic states and Berry phases (96 atoms): 248 s on 8 vCPUs (AMD EPYC 9755).", "PBEsol single points in our DFT code, with a search for lower electronic states and Berry phases (96 atoms): 165 s on 8 vCPUs (AMD EPYC 9755).", "LDA single points in our DFT code, with a search for lower electronic states and Berry phases (96 atoms): 165 s on 8 vCPUs (AMD EPYC 9755)."]}